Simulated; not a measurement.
{"formula": "SrCuBi2", "space_group": "P4/nmm", "property": "optical response and colour of a metal", "method": {"name": "r²SCAN+rVV10", "program": "dft", "known_error": "In our tests on 21 metals, its reflectance near 633 nm missed the measured one by 4 percentage points in the median, but by 19 to 28 in copper, TiN and AuAl₂, and in an earlier test by 38 in VN."}, "notes": ["The spectrum is that of independent particles, without local fields or spin–orbit coupling. The free electrons' damping isn't calculated, but taken as 0.1 eV. The transitions between bands are smeared by 0.1 eV, and their lifetimes, which would smooth peaks and dips, are left out.", "A reflectance is a flat surface's at normal incidence, and the colour is that of its mirror reflection in daylight. They and ε are means over polarisations. The film is free-standing and has that mean ε, and the sunlight is AM1.5G. The sphere is far smaller than the wavelength, and a value for a range is a mean over photon energy. The dip is the lowest clear local minimum from 390 to 750 nm, and its place is only rough.", "r²SCAN+rVV10 puts the filled d bands of Cu too high, so any transitions from them begin too low, in a true metal by some tenths of an eV.", "The lowest plasmon is taken as the first energy at which ε₁ rises through zero with an ε₂ under 2, or under 5 if that zero is sharp. The strongest peak of energy loss can lie far higher."], "values": {"unscreened_plasma_energy_of_free_electrons_eV": 4.87, "least_unscreened_plasma_energy_over_polarisations_eV": 2.27, "polarisation_of_plasmon_and_onset": "across c", "lowest_plasmon_eV": 2.29, "interband_onset_eV": null, "width_of_clear_window_above_plasmon_eV": 0.0, "reflectance_percent": {"450 nm": 35, "550 nm": 31, "633 nm": 54, "650 nm": 57}, "permittivity_at_633_nm": {"ε1": -1.4, "ε2": 3.1}, "dip_in_reflectance": {"wavelength_nm": 520, "reflectance_percent": 23}, "interband_ε2": {"0.5 eV": 74, "0.75 eV": 32, "1 eV": 14, "1.25 eV": 4.8, "1.5 eV": 2.9, "2 eV": 3.0, "3 eV": 13, "5 eV": 6.7}, "plasmonic_quality_−ε1/ε2_at_633_nm": 0.44, "colour_CIELAB": {"L*": 66, "a*": 23, "b*": 0, "C*": 23}, "sunlight_absorbed_by_an_opaque_piece_percent": 39, "daylight_through_a_10_nm_film_percent": 64, "width_of_hyperbolic_range_eV": 0.38, "absorption_of_a_small_sphere_in_water_um2_per_um3": {"400 to 700 nm": 22, "700 to 1350 nm": 6.8}, "mean_interband_ε2_from_800_to_2500_nm": 20}, "structure": {"origin_choice": 2, "cell": {"a": 4.583, "c": 10.512}, "sites": [["Sr", "2c", 0.25, 0.25, 0.2386], ["Cu", "2a", 0.75, 0.25, 0], ["Bi", "2b", 0.75, 0.25, 0.5], ["Bi", "2c", 0.25, 0.25, 0.8624]], "relaxed_in": "r²SCAN+rVV10", "starting_structure": "a calculated one from the Alexandria database"}, "ground_state": {"method": "r²SCAN+rVV10", "program": "dft", "energy_above_hull_meV_per_atom": 86, "magnetic_order": "none"}, "notes_on_the_results": {"notes": ["The free electrons' plasma energy is 4.87 eV (5.7 across c and 2.3 along c). The plasmon is given for light polarised across c, where the crystal conducts best. With the transitions between bands, the lowest plasmon lies at 2.29 eV, where that polarisation's ε₁ rises through zero and ε₂, with the free electrons' part, is 3.7. With such a loss a zero counts only if its width is under a fifth of its energy, and this one's width is 0.38 eV. By axis, the lowest plasmons are: 2.29 eV across c and none under 8 eV (a zero at 0.65 eV is too damped) along c.", "Up to 8 eV, the mean ε₂ of the transitions between bands has a local peak of 13 at 3.0 eV. For light polarised across c, the ε₂ of the transitions between bands is already over 1 at 0.3 eV, the lowest energy that is looked at, so no onset is given. It is over 1 at the plasmon, so no clear window, in which it would stay under 1, opens there.", "At 633 nm, by axis, ε is −5.5 + 3.2i across c and 6.9 + 3.0i along c. Depending on the polarisation, it reflects 70% across c and 23% along c, a contrast of 47 points.", "Between 0.5 and 5 eV, a small sphere of it in water absorbs with its most prominent peak at 2.06 eV, where its cross-section for each volume is 44 μm² per μm³ and ε is −3.6 + 3.5i for the polarisation that absorbs most. By 5 eV that cross-section has risen further, to 79. The sphere's plasmon needs ε₁ near −3.5 and a small ε₂.", "From 1.68 eV to 2.06 eV the crystal is hyperbolic: ε₁ is negative for one polarisation and positive for another, and in both larger in size than ε₂. The loss matters least at 1.89 eV, where ε is −7.0 + 3.1i across c and 5.9 + 2.6i along c. Its lower end is set by the positive ε₁, and just beyond it ε is 2.4 + 2.5i along c. Its upper end is set by the negative ε₁, and just beyond it ε is −3.5 + 3.6i across c."]}, "run_times": {"this_property": ["r²SCAN+rVV10 single point with independent-particle optics (8 atoms, 256 k-points, 128-point k-mesh for the optics, 133 bands, k·p interpolation between the k-points): 2.0 min on 4 vCPUs (AMD EPYC)."]}}